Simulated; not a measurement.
{"formula": "NdIrSi", "space_group": "P2_13", "property": "electric field gradients and quadrupole couplings", "method": {"name": "r²SCAN", "program": "our DFT code", "known_error": "These runs use's own PAW data, which differ from the ground state's."}, "notes": ["The gradients are for atoms at rest. Vzz is the tensor's principal value of largest size. A coupling is the size of eQVzz/h, for the isotope's tabulated quadrupole moment Q (Stone, IAEA, INDC(NDS)-0833, 2021).", "Spin–orbit coupling is left out, which can move the gradients at and beside Ir. In our tests it moved some heavy elements' by next to nothing, and Bi's in Bi₂Se₃ by over half.", "In our tests on five metals of lanthanides with 4f in the core, each relaxed in both codes, our DFT code's and VASP's gradients at atoms other than the lanthanide and Pt differed by up to a quarter, and small ones and their asymmetries by more.", "Any hyperfine field from the 4f moments of Nd is left out.", "The remaining notes are on the crystal's structure and ground state.", "Nd is calculated as trivalent, with its 4f electrons held in the core, so their moment and levels are left out. Its PAW file is pslibrary's, regenerated with an added f projector that was set by agreement with VASP.", "The ground state's values with spin–orbit coupling are our DFT code's without it, plus the changes that VASP finds in r²SCAN, since our DFT code can't add it with our PAW files that hold 4f electrons in the core."], "caution": "Some of these results are doubtful; see the notes after them.", "structure": {"cell": {"a": 6.332}, "sites": [["Nd", "4a", 0.1235, 0.1235, 0.1235], ["Ir", "4a", 0.4312, 0.4312, 0.4312], ["Si", "4a", 0.8374, 0.8374, 0.8374]], "relaxed_in": "r²SCAN", "starting_structure": "a calculated one from the Materials Project"}, "values": {"sites": {"Nd": {"Vzz_1e21_V_per_m2": null}, "Ir": {"Vzz_1e21_V_per_m2": 32.5, "asymmetry": 0.0, "Vzz_axis": "along ⟨111⟩", "isotope": "191Ir", "quadrupole_coupling_size_MHz": 642, "highest_NQR_line_MHz": 321}, "Si": {"Vzz_1e21_V_per_m2": 4.49, "asymmetry": 0.0}}}, "ground_state": {"method": "r²SCAN", "program": "our DFT code", "energy_above_hull_meV_per_atom": 0, "magnetic_order_without_4f_moments": "none"}, "notes_on_the_results": {"notes": ["In 10²¹ V/m², Vzz comes out as +4.74 (asymmetry 0.00) at Nd. That isn't given as a value, since the 4f electrons are frozen as a round shell, which leaves out their own gradient.", "Among the atoms of Ir, Vzz lies along 4 different directions.", "By Löwdin's projections in our DFT code, Ir's d orbitals hold 8.18 electrons, and dxy + dx²−y² − (dxz + dyz)/2 − dz² is −0.21, with z along the axis of Vzz. These counts move charge from anions to cations, so they compare only between sites with like neighbours, and to about 0.03 electron. A positive imbalance makes Vzz more positive, but uneven p orbitals, which aren't counted, often outweigh it.", "The gradient at Ir is less sure than the known error says.", "At Si, a coarser mesh of k-points may change the gradient by up to a quarter, or by 0.04 × 10²¹ V/m² where it is small.", "The remaining notes are on the crystal's structure and ground state.", "Learned potentials relaxed some other structures of this formula and put them higher, and DFT didn't calculate them, so one may still be lower."]}, "run_times": {"this_property": ["Our DFT code, r²SCAN single point with electric field gradients (12 atoms, 686 k-points): 67 s on 4 vCPUs (Intel Xeon).", "Our DFT code, r²SCAN single point with electric field gradients on a coarser k-mesh as a check (12 atoms, 432 k-points): 34 s on 4 vCPUs (Intel Xeon).", "Our DFT code, r²SCAN single point (12 atoms, 432 k-points): 33 s on 4 vCPUs (AMD EPYC).", "Together these used 8.9 vCPU-minutes."]}}